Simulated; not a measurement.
{"formula": "Th7Ir3", "space_group": "P6_3mc", "property": "surface energy and work function", "of": {"face": "(1 0 -1 0)", "termination": "Th, with 2 Th at 0.38 Å beneath it as cut"}, "method": {"name": "r²SCAN on a slab", "program": "dft", "known_error": "In our r²SCAN tests, work functions were 0.2 eV too low on average and up to 0.7 (37 faces of 16 crystals), and five elements' mean surface energies within 21% of measurement; compounds' are untested."}, "notes": ["The surface stress is rough: in our test on one face of a metal, it went from 0.8 to 1.9 N/m with the mesh and the thickness.", "The cut breaks 25.1 Th–Th (3.49 to 3.87 Å) and 12.6 Th–Ir (2.91 to 3.58 Å) bonds per nm², for the two new faces together.", "The slab is bare and stoichiometric. A learned potential (PET-OMat) chose its cut and starting positions, from which r²SCAN relaxed it. A reconstruction may have been missed, and no other thickness was tried.", "The values leave out spin–orbit coupling."], "structure": {"cell": {"a": 10.056, "c": 6.332}, "sites": [["Th", "2b", "1/3", "2/3", 0], ["Th", "6c", 0.1279, 0.8721, 0.1917], ["Th", "6c", 0.4577, 0.5423, 0.4896], ["Ir", "6c", 0.1872, 0.8128, 0.7468]], "relaxed_in": "r²SCAN", "starting_structure": "a calculated one from the Materials Project", "slab": {"atoms": 40, "thickness_A": 17.4, "surface_cell": {"a": 6.33, "b": 10.06, "gamma": 90.0}}}, "values": {"surface_energy_J_per_m2": 1.2, "work_function_eV": 2.92, "tensile_surface_stress_averaged_over_directions_N_per_m": 1.2, "outer_atoms_move_out_from_slab_middle_A": {"Th": -0.1}}, "ground_state": {"method": "r²SCAN", "program": "dft", "energy_above_hull_meV_per_atom": 0, "magnetic_order": "none"}, "run_times": {"this_property": ["The learned potential PET-OMat, first guess at the structure, which DFT may not use (20 atoms): 9 s on 4 vCPUs (Intel Xeon).", "The learned potential PET-OMat, screening and relaxations of candidate slabs, 3 runs (at most 112 atoms): from 55 s (1 face) to 2.8 min (11 faces) on 16 vCPUs (AMD EPYC), summing to 4.8 min.", "r²SCAN relaxation in a fixed cell, 4 runs (cell with vacuum): from 2.0 min (40 atoms, 16 k-points, 7 steps) to 7.0 min (60 atoms, 16 k-points, 7 steps) on 16 vCPUs, summing to 16 min.", "r²SCAN single point, 7 runs: from 70 s (20 atoms, 432 k-points) to 5.6 min (60 atoms, 36 k-points, cell with vacuum) on 16 vCPUs, summing to 20 min.", "Together these used 11 vCPU-hours.", "These runs were for 4 cuts of its faces together."]}}